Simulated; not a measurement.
{"formula": "YNbRh2Bi2", "space_group": "Pmn2_1", "property": "orbital make-up of the electronic states", "method": {"name": "r²SCAN, with Löwdin's projections of the states", "program": "our DFT code", "known_error": "In our tests on 61 crystals, our DFT code and VASP agreed within 0.05 eV on a centre and 1 point on a share nine times in ten, but another choice of orbitals often changes a share by 10 to 60% of itself, and typically moves a centre by 0.1 eV, or by 0.3 for an early metal's d and 0.7 for a metal's p."}, "notes": ["Our DFT code projects the states on free atoms' orbitals, made orthogonal by Löwdin's method, and our own script averages over energy, so counts and shares are approximate.", "A shell's centre is the mean energy of the middle 80% of its filled states, over all its element's atoms, and its marks are the means around their 10% and 90% points. Its count includes its share of the bonds, so a formally empty shell has one too.", "Energies are from the valence-band top, and states are counted down to −12 eV, or −17 for Y 4d, Nb 4d, Bi 6s and Bi 6p. A shell may have gaps between its marks, so its centre is a mean and needn't be a level. Weight in a distant band can pull a mark far out, and the centre too.", "The shares of the highest filled and the lowest empty state are means over any states that are degenerate with them. Those within 0.3 eV can differ, since a flatter band nearby can outweigh that state.", "The rest of the states lies in shells that aren't named, such as most elements' outer s, or in no orbital, as between the atoms. Most metals' empty p shells aren't projected on, so their neighbours' counts and shares take in part of that weight.", "The d shell of Y is wide enough to take in part of the neighbours' states, so its weight in the filled states can be too high.", "These states are calculated without spin–orbit coupling, which would split Bi 6p."], "caution": "The crystal's structure or ground state is in some doubt; see the notes after the results.", "values": {"filled_shells": {"Y 4d": {"electrons_per_atom": 2.1, "centre_eV": -2.23, "lower_mark_eV": null, "upper_mark_eV": -0.5}, "Nb 4d": {"electrons_per_atom": 4.0, "centre_eV": -2.37, "lower_mark_eV": -4.7, "upper_mark_eV": -0.7}, "Rh 4d": {"electrons_per_atom": 8.4, "centre_eV": -2.71, "lower_mark_eV": -4.2, "upper_mark_eV": -1.2}, "Bi 6s": {"electrons_per_atom": 1.6, "centre_eV": -11.41, "lower_mark_eV": -11.8, "upper_mark_eV": -8.6}, "Bi 6p": {"electrons_per_atom": 3.5, "centre_eV": -3.16, "lower_mark_eV": -4.9, "upper_mark_eV": -0.8}}, "shares_within_0.3_eV_of_the_valence_band_top_percent": {"Y 4d": 30, "Nb 4d": 30, "Rh 4d": 17, "Bi 6p": 17, "the rest": 4}, "shares_within_0.3_eV_of_the_conduction_band_bottom_percent": {"Nb 4d": 65, "Rh 4d": 16, "Bi 6p": 8, "Y 4d": 6, "Bi 6s": 3, "the rest": 3}, "shares_of_the_highest_filled_state_percent": {"Y 4d": 35, "Nb 4d": 32, "Rh 4d": 15, "Bi 6p": 13, "the rest": 4}, "shares_of_the_lowest_empty_state_percent": {"Nb 4d": 76, "Rh 4d": 11, "Bi 6p": 5, "Y 4d": 4, "Bi 6s": 2, "the rest": 2}}, "structure": {"cell": {"a": 4.57, "b": 9.1, "c": 6.447}, "sites": [["Y", "2a", 0, 0.1251, 0], ["Nb", "2a", 0, 0.6208, 0.0246], ["Rh", "2a", 0, 0.3917, 0.2824], ["Rh", "2a", 0, 0.8485, 0.237], ["Bi", "2a", 0, 0.1264, 0.4957], ["Bi", "2a", 0, 0.6258, 0.535]], "relaxed_in": "r²SCAN", "starting_structure": "a calculated one from the Open Quantum Materials Database"}, "ground_state": {"method": "r²SCAN", "program": "our DFT code", "energy_above_hull_meV_per_atom": 0, "magnetic_order": "none"}, "notes_on_the_results": {"notes": ["Part of Y 4d lies far down, among the s bands, which pull its lower mark down to −7.2 eV, so that isn't given as a value.", "The remaining notes are on the crystal's structure and ground state.", "Spin–orbit coupling narrows the gap in r²SCAN little, if at all. In our tests on such compounds of Pb, Bi or Po, that gap was typically 20 to 30% narrower than HSE06's, which may itself be too wide."]}, "run_times": {"this_property": ["Our DFT code, r²SCAN single point with density of states (12 atoms, 140 k-points, 648-point k-mesh for the density of states): 57 s on 16 vCPUs (AMD EPYC)."]}}